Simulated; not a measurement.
{"formula": "MgPt9Sn2", "space_group": "P4/mmm", "property": "optical response and colour of a metal", "method": {"name": "r²SCAN", "program": "dft", "known_error": "In our tests on 21 metals, its reflectance near 633 nm missed the measured one by 4 percentage points in the median, but by 19 to 28 in copper, TiN and AuAl₂, and in an earlier test by 38 in VN."}, "notes": ["The spectrum is that of independent particles, without local fields or spin–orbit coupling. The free electrons' damping isn't calculated, but taken as 0.1 eV. The transitions between bands are smeared by 0.1 eV, and their lifetimes, which would smooth peaks and dips, are left out.", "A reflectance is a flat surface's at normal incidence, and the colour is that of its mirror reflection in daylight. They and ε are means over polarisations. The film is free-standing and has that mean ε, and the sunlight is AM1.5G. The sphere is far smaller than the wavelength, and a value for a range is a mean over photon energy.", "The lowest plasmon is taken as the first energy at which ε₁ rises through zero with an ε₂ under 2, or under 5 if that zero is sharp. The strongest peak of energy loss can lie far higher. Over 8 eV ε₁ often grazes zero, so the plasmon can be many eV wide, and another zero could have counted. Its energy hasn't been tested against measurement."], "values": {"unscreened_plasma_energy_of_free_electrons_eV": 3.09, "least_unscreened_plasma_energy_over_polarisations_eV": 2.37, "polarisation_of_plasmon_and_onset": "across c", "lowest_plasmon_eV": 22.8, "interband_onset_eV": null, "reflectance_percent": {"450 nm": 62, "550 nm": 65, "633 nm": 62, "650 nm": 62}, "permittivity_at_633_nm": {"ε1": 7.7, "ε2": 41}, "interband_ε2": {"0.5 eV": 22, "0.75 eV": 28, "1 eV": 32, "1.25 eV": 34, "1.5 eV": 35, "2 eV": 41, "3 eV": 16, "5 eV": 7.2}, "colour_CIELAB": {"L*": 84, "a*": -3, "b*": 2, "C*": 4}, "sunlight_absorbed_by_an_opaque_piece_percent": 40, "daylight_through_a_10_nm_film_percent": 11, "width_of_hyperbolic_range_eV": 0.0, "absorption_of_a_small_sphere_in_water_um2_per_um3": {"400 to 700 nm": 11, "700 to 1350 nm": 2.9}, "mean_interband_ε2_from_800_to_2500_nm": 30}, "structure": {"cell": {"a": 3.989, "c": 11.994}, "sites": [["Mg", "1a", 0, 0, 0], ["Pt", "1c", 0.5, 0.5, 0], ["Pt", "2e", 0, 0.5, 0.5], ["Pt", "2h", 0.5, 0.5, 0.3321], ["Pt", "4i", 0, 0.5, 0.1609], ["Sn", "2g", 0, 0, 0.3274]], "relaxed_in": "r²SCAN", "starting_structure": "a calculated one from the Alexandria database"}, "ground_state": {"method": "r²SCAN", "program": "dft", "energy_above_hull_meV_per_atom": 0, "magnetic_order": "none"}, "notes_on_the_results": {"notes": ["The free electrons' plasma energy is 3.09 eV (3.4 across c and 2.4 along c). The plasmon is given for light polarised across c, where the crystal conducts best. That polarisation's ε₁ first rises through zero at 0.56 eV, but with an ε₂ of 25 that is too damped to count as a plasmon. The lowest zero that is sharp, or has little loss, is the plasmon at 22.80 eV.", "Up to 8 eV, the mean ε₂ of the transitions between bands has a local peak of 41 at 2.0 eV. For light polarised across c, the ε₂ of the transitions between bands is already over 1 at 0.3 eV, the lowest energy that is looked at, so no onset is given. A clear window, in which it stays under 1 just above the plasmon, is looked for only where the plasmon lies under 5 eV.", "The absorption of a small sphere of it in water has no strong, clear peak between 0.5 and 5 eV, but rises to 69 μm² per μm³ by 5 eV. The sphere's plasmon needs ε₁ near −3.5 and a small ε₂.", "From 5.64 eV to 6.01 eV, ε₁ is negative for one polarisation and positive for another, and that is the widest of several such stretches. But to count as hyperbolic it has to be larger in size than ε₂ in both, and no such range is 0.05 eV wide. Within that stretch it comes nearest at 5.91 eV, where ε is −0.25 + 6.1i across c and 0.23 + 6.0i along c."]}, "run_times": {"this_property": ["r²SCAN single point with independent-particle optics (12 atoms, 324 k-points, 162-point k-mesh for the optics, 204 bands, k·p interpolation between the k-points): 2.0 min on 4 vCPUs (AMD EPYC)."]}}